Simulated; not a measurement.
{"reaction": "SiMe3(OEt) → SiMe2(OEt) + Me", "what": "Loss of Me from ethoxytrimethylsilane as a radical, in the gas", "ligands": {"Me": "methyl", "OEt": "ethoxo"}, "about": "Each species is calculated as one uncharged molecule in vacuum, in its lowest form found, whatever its form in a real solid, liquid or vapour. Molecules are chosen to fill series, and some have never been made.", "series": ["Loss of Me from MMe3(OEt) as a radical, in the gas", "Loss of X from Si(OEt)X3 as a radical, in the gas", "Loss of Me from SiMe3Z as a radical, in the gas"], "method": {"program": "The DFT code, in Gaussian basis sets, with all electrons and scalar relativity (X2C).", "structures": "Shapes, conformers and spins were searched with the learned potential OrbMol-v2. The lowest few of each spin were then relaxed in PBE0-D3(BJ), which also gave the harmonic vibrations. That used x2c-TZVPPall on C and H, and the energies' basis on other atoms.", "energies": "Single points on those structures, each with a search for lower electronic states, in x2c-TZVPPall (quadruple zeta from K on) with added diffuse functions, and with no counterpoise correction. Open shells are unrestricted, and so is a singlet where that lowers it. Each species has the spin that is lowest in ωB97M-V, which is the main method. ωB97M(2) is a double hybrid.", "CCSD(T)": "On restricted Hartree–Fock orbitals, in x2c-TZVPPall, plus MP2's change on going to x2c-QZVPPall with added diffuse functions. Hf to Hg instead have cc-pwCVTZ-PP and cc-pwCVQZ-PP, with core potentials. The valence is correlated, with any shells just under it, and the rest is frozen. It isn't extrapolated to a complete basis.", "thermal_terms": "An ideal gas at 1 bar, of rigid rotors with PBE0-D3(BJ)'s unscaled harmonic vibrations. The entropy of modes under about 100 cm⁻¹ is damped by Grimme's formula. Only one conformer counts, so entropies and free energies of floppy molecules are rough. All the methods share these terms, and the spin–orbit shift.", "charges_and_bond_orders": "Intrinsic charges and spin populations come from the DFT code's own form of intrinsic atomic orbitals, and bond orders are Wiberg–Mayer indices in similar orbitals.", "spin_orbit_coupling": "Only degenerate radicals' first-order lowering is counted, from their PBE0 orbitals, or for a free atom from the DFT code's built-in PBE atom."}, "check_against_measurements": "On 36 measured main-group bond enthalpies (nearly all to H, halogens or alkyls, and none of them to Ga or In), ωB97M-V is off by a mean of 10 kJ/mol (3.1%), and passes the marks that were set beforehand. Its changes between like molecules are 18% off, and 40 of the 40 clear ones have the right sign. The other methods' mean errors are PBE0-D3(BJ) 4.7% on 39, r²SCAN-D4 5.4% on 39, ωB97M(2) 3.3%, CCSD(T) 3.3% on 38. Cases that the two ωB97M functionals were probably fitted to don't count for those.", "check_of_the_search": "Of 139 random reactions that were searched again, with 2.5 times the effort and other random starts, 0 of 263 species and 2 of 32 saddles came out over 4 kJ/mol lower. The largest fall in a barrier was 41 kJ/mol (13%). The reaction enthalpies moved by a mean of 0.1 kJ/mol (0.04%). That leaves out 1 whose repeat hadn't ended.", "products_less_reactants": {"enthalpy_at_298_K_kJ_per_mol": {"ωB97M-V": 399.2, "PBE0-D3(BJ)": 376.0, "r²SCAN-D4": 359.8, "ωB97M(2)": 396.3, "CCSD(T)": 388.5}, "agreement": "The 5 values agree on its sign. They span 39 kJ/mol, or 10% of ωB97M-V's.", "its_parts_kJ_per_mol": {"ωB97M-V electronic energy": 414.1, "spin–orbit shift": 0.0, "PBE0-D3(BJ) zero-point energy": -20.1, "heating to 298 K": 5.2}, "PBE0-D3(BJ)_entropy_at_298_K_J_per_mol_K": 170, "ωB97M-V_Gibbs_energy_at_1_bar_kJ_per_mol": {"298 K": 348, "500 K": 313, "700 K": 279}, "D3(BJ)_dispersion's_part_of_PBE0's_value_kJ_per_mol": 8.3}, "the_broken_bond_in_PBE0-D3(BJ)": {"ligand": "Me", "distances_Å": {"Si–C": 1.87}, "bond_order": 0.85, "relaxed_force_constant_N_per_m": 284, "ligand's_intrinsic_charge_e": -0.32, "ligand's_Bader_charge_e": -0.71, "electronic_energy_to_part_the_unrelaxed_fragments_kJ_per_mol": 428, "their_relaxation_afterwards_kJ_per_mol": {"the rest": -1, "the ligand": -37}}, "ceilings_on_the_rate": {"method": "A rough ceiling, as no path was searched: the equilibrium constant, times the rate at which the two products would rejoin if every collision of hard spheres 5 Å across did so, and at most kT/h. A barrier to rejoining, a change of spin or the need to line up makes the real rate lower, perhaps by powers of ten. It's the forward rate alone, in the high-pressure limit, so a small molecule at a reactor's pressure can be far slower, and a surface far faster. The rates aren't checked against measurements, and an error of 10 kJ/mol changes one 8-fold at 300 °C. The methods share their entropies, whose error can be tenfold too, and isn't in the spread.", "200 °C": {"log10_of_the_rate_per_s": {"ωB97M-V": -25.1, "PBE0-D3(BJ)": -22.5, "r²SCAN-D4": -20.8, "ωB97M(2)": -24.8, "CCSD(T)": -23.9}, "spread_across_methods_in_powers_of_ten": 4.3, "in_ωB97M-V": {"set_by": "the products' parting", "ΔH_kJ_per_mol": 399, "log10_of_the_prefactor_of_exp(−ΔH/RT)_per_s": 19.0}}, "300 °C": {"log10_of_the_rate_per_s": {"ωB97M-V": -17.4, "PBE0-D3(BJ)": -15.3, "r²SCAN-D4": -13.8, "ωB97M(2)": -17.2, "CCSD(T)": -16.5}, "spread_across_methods_in_powers_of_ten": 3.6, "in_ωB97M-V": {"set_by": "the products' parting", "ΔH_kJ_per_mol": 399, "log10_of_the_prefactor_of_exp(−ΔH/RT)_per_s": 18.9}}, "400 °C": {"log10_of_the_rate_per_s": {"ωB97M-V": -12.1, "PBE0-D3(BJ)": -10.3, "r²SCAN-D4": -9.0, "ωB97M(2)": -11.8, "CCSD(T)": -11.2}, "spread_across_methods_in_powers_of_ten": 3.1, "in_ωB97M-V": {"set_by": "the products' parting", "ΔH_kJ_per_mol": 398, "log10_of_the_prefactor_of_exp(−ΔH/RT)_per_s": 18.9}}}, "species": [{"species": "SiMe3(OEt)", "name": "ethoxytrimethylsilane", "formula": "C5H14OSi", "spin": "singlet", "starts_relaxed": {"by the learned potential": 32, "by DFT, until clearly higher": 3}, "in_PBE0-D3(BJ)": {"bonds_to_the_centre": [{"ligand": "Me", "count": 3, "distances_Å": {"Si–C": 1.87}, "bond_order": 0.85, "relaxed_force_constant_N_per_m": 284, "ligand's_intrinsic_charge_e": -0.32}, {"ligand": "OEt", "count": 1, "distances_Å": {"Si–O": 1.655}, "bond_order": 0.77, "relaxed_force_constant_N_per_m": 434, "ligand's_intrinsic_charge_e": -0.46}], "angles_degrees": {"C–Si–C": [109, 111], "C–Si–O": [105, 110]}, "centre's_charge_e": {"intrinsic": 1.39, "Bader": 2.97}, "dipole_moment_D": 0.94, "highest_filled_level_eV": -7.56, "orbital_gap_eV": 7.32, "zero_point_energy_kJ_per_mol": 476.3, "entropy_at_298_K_J_per_mol_K": 431, "strongest_harmonic_infrared_bands_[cm⁻¹,km/mol]": [[859, 210], [876, 125], [977, 99], [1157, 278], [1274, 131]], "atoms_Å": "Si 0.000 0.000 0.000; C 1.432 -0.939 -0.753; H 2.296 -0.283 -0.886; H 1.747 -1.771 -0.119; H 1.164 -1.343 -1.732; C 0.494 0.634 1.689; H 1.338 1.324 1.610; H 0.799 -0.179 2.352; H -0.332 1.166 2.165; C -0.539 1.396 -1.106; H -0.844 1.019 -2.084; H -1.387 1.929 -0.671; H 0.272 2.113 -1.256; C -2.707 -2.814 0.778; C -1.345 -2.174 0.883; O -1.324 -0.986 0.127; H -3.476 -2.138 1.154; H -2.939 -3.048 -0.262; H -2.743 -3.738 1.358; H -1.114 -1.959 1.935; H -0.577 -2.869 0.519"}}, {"species": "SiMe2(OEt)", "name": "ethoxodimethylsilicon", "formula": "C4H11OSi", "spin": "doublet", "⟨S²⟩_in_ωB97M-V": 0.751, "starts_relaxed": {"by the learned potential": 32, "by DFT, until clearly higher": 3}, "in_PBE0-D3(BJ)": {"bonds_to_the_centre": [{"ligand": "Me", "count": 2, "distances_Å": {"Si–C": 1.868}, "bond_order": 0.92, "relaxed_force_constant_N_per_m": 280, "ligand's_intrinsic_charge_e": -0.28}, {"ligand": "OEt", "count": 1, "distances_Å": {"Si–O": 1.654}, "bond_order": 0.84, "relaxed_force_constant_N_per_m": 434, "ligand's_intrinsic_charge_e": -0.45}], "angles_degrees": {"C–Si–C": [112], "C–Si–O": [105, 111]}, "centre's_charge_e": {"intrinsic": 1.02, "Bader": 2.2}, "centre's_intrinsic_spin_population": 0.8, "dipole_moment_D": 0.97, "highest_filled_level_eV": -5.16, "orbital_gap_eV": 3.66, "zero_point_energy_kJ_per_mol": 377.9, "entropy_at_298_K_J_per_mol_K": 407, "strongest_harmonic_infrared_bands_[cm⁻¹,km/mol]": [[781, 67], [828, 63], [853, 61], [975, 72], [1150, 303]], "atoms_Å": "Si 0.000 0.000 0.000; C -1.764 0.290 -0.542; H -2.124 1.246 -0.150; H -1.833 0.314 -1.631; H -2.419 -0.500 -0.174; C 1.141 1.370 -0.591; H 1.125 1.428 -1.681; H 0.811 2.334 -0.190; H 2.173 1.203 -0.280; C 0.652 -0.274 3.920; C 1.090 -0.134 2.483; O -0.050 -0.048 1.653; H 0.049 0.584 4.222; H 0.053 -1.176 4.051; H 1.521 -0.336 4.579; H 1.707 0.765 2.363; H 1.704 -0.993 2.189"}}, {"species": "Me", "name": "methyl radical", "formula": "CH3", "smiles": "[CH3]", "spin": "doublet", "⟨S²⟩_in_ωB97M-V": 0.753}], "run_times": ["search over shapes, conformers and spins, with the learned potential OrbMol-v2, 3 runs (4 to 21 atoms): 14 to 142 s each on 4 vCPUs (AMD EPYC).", "PBE0-D3(BJ) relaxations and vibrations, in the DFT code, 2 runs (17 to 21 atoms): 59 to 62 s each on 8 vCPUs (AMD EPYC).", "single points in four functionals, with PBE0's charges and bond orders, in the DFT code, 2 runs (17 to 21 atoms): 54 to 72 s each on 8 vCPUs (AMD EPYC).", "PBE0-D3(BJ) relaxations and vibrations, in the DFT code (4 atoms): 14 s on 4 vCPUs (Intel Xeon).", "single points in four functionals, with PBE0's charges and bond orders, in the DFT code (4 atoms): 15 s on 4 vCPUs (AMD EPYC).", "CCSD(T) in a triple-zeta basis, and MP2 in a quadruple-zeta one, in the DFT code, 2 runs (17 to 21 atoms): 178 to 352 s each on 16 vCPUs (AMD EPYC).", "CCSD(T) in a triple-zeta basis, and MP2 in a quadruple-zeta one, in the DFT code (4 atoms): 4 s on 4 vCPUs (AMD EPYC).", "PBE0-D3(BJ) single points of the two unrelaxed fragments, in the DFT code (17 atoms): 6 s on 4 vCPUs (AMD EPYC)."]}